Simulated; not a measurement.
{"formula": "K2CaVF6", "space_group": "Fm-3m", "property": "effective masses", "method": {"name": "r²SCAN+U without spin–orbit coupling or phonons, as the bare bands' conductivity masses, averaged over each edge's carriers at 300 K", "program": "The DFT code and BoltzTraP2 26.3.1"}, "notes": ["The distance to the next band is the least at one k-point, among the states within 0.1 eV of the edge.", "The masses are averaged over magnetic domains.", "The moments are held in their order, which a real crystal may have lost at 300 K. Another order, even of nearly the same energy, can halve or double a heavy mass.", "These masses can depend strongly on the U, and with the same U two codes differed by a quarter in one of our tests. Real carriers in such a crystal may hop as small polarons, which are left out.", "The remaining notes are on the crystal's structure and ground state.", "In our tests on five chlorides and bromides, the gap in r²SCAN with a U was up to 1.5 eV too narrow. We have tested no fluoride, whose gap may be several eV too narrow.", "r²SCAN+U can choose the wrong magnetic order, or give one to a crystal that really has none."], "caution": "Some of these results are doubtful; see the notes after them.", "structure": {"cell": {"a": 8.537}, "sites": [["K", "8c", 0.25, 0.25, 0.25], ["Ca", "4a", 0, 0, 0], ["V", "4b", 0.5, 0.5, 0.5], ["F", "24e", 0.2579, 0, 0]], "relaxed_in": "r²SCAN+U (U = 1 eV on V)", "starting_structure": "a calculated one from the Alexandria database"}, "values": {"electron_mass_mₑ": 0.56, "electron_density_of_states_mass_mₑ": 0.55, "effective_density_of_conduction_states_at_300_K_per_cm3": 1e+19, "distance_to_the_next_conduction_band_of_its_spin_eV": 1.65, "hole_mass_mₑ": 48, "hole_density_of_states_mass_mₑ": 24, "effective_density_of_valence_states_at_300_K_per_cm3": 2.9e+21, "distance_to_the_next_valence_band_of_its_spin_eV": 0.0}, "ground_state": {"method": "r²SCAN+U", "program": "dft", "energy_above_hull_meV_per_atom": 17, "magnetic_order": "antiferromagnetic", "kind_of_order_is_decided_in_this_method": false}, "notes_on_the_results": {"notes": ["The magnetic cell is twice as large as the crystal's primitive cell. That folds the bands, so the next band can be the same one, brought from another wavevector.", "The remaining notes are on the crystal's structure and ground state.", "The magnetic order is undecided, since the lowest states are too close to rank with confidence.", "The gap depends on the order: in r²SCAN+U and on the same k-points, another state, with a net moment of 3.0 μB per formula unit, has a gap that is 0.08 eV narrower."], "on_the_method": {"known_error": "We have no test on magnets or on bands as narrow as its holes', whose masses depend strongly on the functional and the U, and whose real carriers often hop as small polarons."}}, "run_times": {"this_property": ["r²SCAN+U single point with band energies, 5 runs (20 atoms, 108 k-points, spin-polarised): from 19 s (bands at 79 k-points) to 92 s (bands at 320 k-points) on 16 vCPUs, summing to 3.5 min.", "BoltzTraP2, band interpolation and Boltzmann transport (20 atoms, 8 bands, 115 irreducible k-points): 4 s on 4 vCPUs (Intel Xeon).", "Together these used 56 vCPU-minutes."]}}